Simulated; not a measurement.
{"formula": "Ni5IrSe12", "space_group": "C2/m", "property": "relaxed structure and formation energy", "method": {"name": "r²SCAN+rVV10", "program": "dft", "known_error": "On layered crystals in our tests, it missed measured formation enthalpies by 0.08 eV per atom and volumes by 1.9% on average. Its competing phases and elements may have used any of our builds. Put on one zero, their energies agreed within 0.13 meV per atom in nine of ten, but about one magnetic run in fifty ended in another state."}, "notes": ["DFT took every step of the relaxation. No distortion of lower symmetry was looked for, except any that an order of spins or orbitals brings, so the crystal may be unstable against one.", "The values with spin–orbit coupling rest on a further run, with no atom moved. All the others leave it out.", "The hull is built from a list of measured and predicted phases of these elements, in the same method. Most of those were relaxed by a learned potential and then loosely by DFT, which in a few left the potential's cell as it was.", "In our tests the cohesive energies of 22 transition metals missed by 0.4 eV per atom on average, and a compound carries its elements' errors in proportion.", "The states at the Fermi level are averaged over about 0.1 eV.", "A label such as Ni1 counts that element's sites, in the structure's order.", "The formation energy is relative to ferromagnetic fcc Ni, fcc Ir and trigonal Se.", "Our list of phases has no other structure of this formula, so none was compared."], "structure": {"cell": {"a": 6.164, "b": 10.67, "c": 10.66, "beta": 101.12}, "sites": [["Ni", "2a", 0, 0, 0], ["Ni", "4g", 0, 0.3331, 0], ["Ni", "4h", 0, 0.1667, 0.5], ["Ir", "2d", 0, 0.5, 0.5], ["Se", "4i", 0.1145, 0, 0.3811], ["Se", "4i", 0.2957, 0, 0.8847], ["Se", "8j", 0.206, 0.1662, 0.1164], ["Se", "8j", 0.1334, 0.327, 0.3811]], "relaxed_in": "r²SCAN+rVV10", "before_relaxation": {"source": "a calculated one from the Alexandria database", "space_group": "C2/m", "cell": {"a": 6.287, "b": 10.83, "c": 10.501, "beta": 90.43}, "sites": [["Ni", "2a", 0, 0, 0], ["Ni", "4g", 0, 0.3333, 0], ["Ni", "4h", 0, 0.1666, 0.5], ["Ir", "2d", 0, 0.5, 0.5], ["Se", "4i", 0.1551, 0, 0.3811], ["Se", "4i", 0.3287, 0, 0.8849], ["Se", "8j", 0.1708, 0.1657, 0.1143], ["Se", "8j", 0.1747, 0.3279, 0.3825]]}}, "values": {"formation_energy_eV_per_atom": -0.339, "energy_above_hull_meV_per_atom": 18, "cohesive_energy_eV_per_atom": 3.93, "band_gap_eV": 0.0, "states_at_fermi_level_per_eV_per_atom": 0.21, "unenhanced_sommerfeld_coefficient_mJ_per_K2_per_mol_of_atoms": 0.51, "density_g_per_cm3": 6.92, "volume_Å3_per_atom": 19.11, "magnetic_order": "none", "formation_energy_with_spin_orbit_eV_per_atom": -0.34, "band_gap_with_spin_orbit_eV": 0.0, "states_at_fermi_level_with_spin_orbit_per_eV_per_atom": 0.25, "dimensions_of_bonding": 2, "is_polar": false, "nearest_neighbours_Å": {"Ni–Se": 2.37, "Ir–Se": 2.47}, "neighbours": {"Ni1, Ni2 and Ni3": "6 Se at 2.37 to 2.39 Å [NiSe₆ octahedron, angles 83 to 97°]", "Ir": "6 Se at 2.47 Å [IrSe₆ octahedron, angles 83 to 97°]", "Se1 and Se4": "2 Ni at 2.37 Å and 1 Ir at 2.47 Å", "Se2 and Se3": "3 Ni at 2.38 to 2.39 Å"}, "shortest_distances_of_other_pairs_Å": {"Ni–Ni": 3.55, "Ni–Ir": 3.56}, "lowest_mixture_of_other_formulas": [{"formula": "NiSe2", "space_group": "Pa-3", "share_of_atoms": 0.833, "formation_energy_eV_per_atom": -0.346, "structure_is_from": "the Materials Project"}, {"formula": "IrSe2", "space_group": "Pnma", "share_of_atoms": 0.167, "formation_energy_eV_per_atom": -0.414, "structure_is_from": "the Materials Project"}], "energy_above_that_mixture_meV_per_atom": 18}, "notes_on_the_results": {"notes": ["Through their 6 Se, Ni1 and Ni2 each share edges with 6 Ni. Through its 6 Se, Ni3 shares edges with 3 Ni and 3 Ir. Through its 6 Se, Ir shares edges with 6 Ni.", "The strongest bonds, judged by their lengths, form layers, and the shortest contact between those is Se–Se at 3.40 Å.", "No lower state came from starting with parallel or opposed spins."]}, "run_times": {"relaxation_and_ground_state": ["The learned potential PET-OMat, first guess at the structure, which DFT may not use (18 atoms): 16 s on 4 vCPUs (AMD EPYC).", "r²SCAN+rVV10 single point, 27 runs: from 8 s (18 atoms, 96 k-points, light settings) to 86 s (36 atoms, 48 k-points, spin-polarised, light settings) on 16 vCPUs, summing to 13 min.", "r²SCAN+rVV10 relaxation, 6 runs (18 atoms): from 17 s (48 k-points, 8 steps) to 86 s (288 k-points, 5 steps) on 16 vCPUs, summing to 3.5 min.", "r²SCAN+rVV10 single point with band energies (18 atoms, 135 k-points, bands at 203 k-points): 29 s on 16 vCPUs (AMD EPYC).", "r²SCAN+rVV10 single point with density of states (18 atoms, 75 k-points, 600-point k-mesh for the density of states): 18 s on 16 vCPUs (AMD EPYC).", "r²SCAN+rVV10+SOC single point with density of states (18 atoms, 75 k-points, 600-point k-mesh for the density of states): 91 s on 16 vCPUs (AMD EPYC).", "Together these used 5.1 vCPU-hours."]}}